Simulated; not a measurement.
{"formula": "Sc3Pd2Cu", "space_group": "P-3m1", "property": "relaxed structure and formation energy", "method": {"name": "r²SCAN", "program": "dft", "known_error": "On alloys and other crystals with few anions or none in our tests, it missed measured formation enthalpies by 0.05 eV per atom and volumes by 1.5% on average. Its competing phases and elements may have used any of our builds. Put on one zero, their energies agreed within 0.13 meV per atom in nine of ten, but about one magnetic run in fifty ended in another state."}, "notes": ["A learned potential took the relaxation's first steps, and DFT finished it. No distortion of lower symmetry was looked for, except any that an order of spins or orbitals brings, so the crystal may be unstable against one.", "The hull is built from a list of measured and predicted phases of these elements, in the same method. Most of those were relaxed by a learned potential and then loosely by DFT, which in a few left the potential's cell as it was.", "In our tests the cohesive energies of 22 transition metals missed by 0.4 eV per atom on average, and a compound carries its elements' errors in proportion.", "The states at the Fermi level are averaged over about 0.1 eV.", "A label such as Sc1 counts that element's sites, in the structure's order.", "The formation energy is relative to hcp Sc (ferromagnetic in r²SCAN, unlike the real metal; the moments lower that metal by about 40 meV per Sc atom), fcc Pd (ferromagnetic in r²SCAN, unlike the real metal; the moments lower that metal by about 10 meV per Pd atom) and fcc Cu."], "caution": "Some of these results are doubtful; see the notes after them.", "structure": {"cell": {"a": 4.633, "c": 11.362}, "sites": [["Sc", "2c", 0, 0, 0.2481], ["Sc", "2d", "1/3", "2/3", 0.0832], ["Sc", "2d", "1/3", "2/3", 0.5854], ["Pd", "1a", 0, 0, 0], ["Pd", "1b", 0, 0, 0.5], ["Pd", "2d", "1/3", "2/3", 0.3332], ["Cu", "2d", "1/3", "2/3", 0.8356]], "relaxed_in": "r²SCAN", "before_relaxation": {"source": "a calculated one from the Alexandria database", "space_group": "P-3m1", "cell": {"a": 4.662, "c": 11.456}, "sites": [["Sc", "2c", 0, 0, 0.2485], ["Sc", "2d", "1/3", "2/3", 0.083], ["Sc", "2d", "1/3", "2/3", 0.585], ["Pd", "1a", 0, 0, 0], ["Pd", "1b", 0, 0, 0.5], ["Pd", "2d", "1/3", "2/3", 0.333], ["Cu", "2d", "1/3", "2/3", 0.8352]]}}, "values": {"formation_energy_eV_per_atom": -0.694, "energy_above_hull_meV_per_atom": 2, "cohesive_energy_eV_per_atom": 4.72, "band_gap_eV": 0.0, "states_at_fermi_level_per_eV_per_atom": 0.67, "unenhanced_sommerfeld_coefficient_mJ_per_K2_per_mol_of_atoms": 1.59, "density_g_per_cm3": 6.47, "volume_Å3_per_atom": 17.6, "magnetic_order": "none", "dimensions_of_bonding": 3, "is_polar": false, "nearest_neighbours_Å": {"Sc–Cu": 2.81, "Sc–Pd": 2.82}, "neighbours": {"Sc1": "5 Pd (1 at 2.82, 3 at 2.84 and 1 at 2.86 Å), 3 Cu at 2.84 Å and 6 Sc (3 at 3.27 and 3 at 3.28 Å)", "Sc2": "4 Cu (1 at 2.81 and 3 at 2.83 Å), 4 Pd at 2.84 Å and 6 Sc (3 at 3.27 and 3 at 3.28 Å)", "Sc3": "7 Pd (3 at 2.83, 3 at 2.85 and 1 at 2.87 Å), 1 Cu at 2.84 Å and 6 Sc (3 at 3.28 and 3 at 3.31 Å)", "Pd1": "8 Sc (2 at 2.82 and 6 at 2.84 Å) and 6 Cu at 3.26 Å", "Pd2": "8 Sc (6 at 2.85 and 2 at 2.86 Å) and 6 Pd at 3.28 Å", "Pd3": "8 Sc (3 at 2.83, 4 at 2.84 and 1 at 2.87 Å), 3 Pd at 3.28 Å and 3 Cu at 3.29 Å", "Cu": "8 Sc (1 at 2.81, 3 at 2.83 and 4 at 2.84 Å) and 6 Pd (3 at 3.26 and 3 at 3.29 Å)"}, "lowest_mixture_of_other_formulas": [{"formula": "Sc4Pd3Cu", "space_group": "P4/mmm", "share_of_atoms": 0.857, "formation_energy_eV_per_atom": -0.749, "structure_is_from": "Alexandria"}, {"formula": "Sc6PdCu5", "space_group": "Cmmm", "share_of_atoms": 0.143, "formation_energy_eV_per_atom": -0.378, "structure_is_from": "Alexandria"}], "energy_above_that_mixture_meV_per_atom": 2}, "notes_on_the_results": {"notes": ["Another structure of this formula, one from OQMD in space group P4/mmm, lies 3 meV per atom below the crystal, which counts as a tie, and has nearly the same volume.", "No lower state came from starting with parallel or opposed spins."]}, "run_times": {"relaxation_and_ground_state": ["The learned potential PET-MAD, first guess at the structure, which DFT may not use (12 atoms): 10 s on 4 vCPUs (Intel Xeon).", "r²SCAN single point, 11 runs (12 atoms): from 8 s (144 k-points, light settings) to 26 s (144 k-points, spin-polarised, light settings) on 4 vCPUs (Intel Xeon), summing to 3.3 min.", "r²SCAN relaxation (12 atoms, 243 k-points, 4 steps): 11 s on 16 vCPUs (Intel Xeon).", "r²SCAN single point with band energies (12 atoms, 243 k-points, bands at 139 k-points): 14 s on 16 vCPUs (Intel Xeon).", "Together these used 21 vCPU-minutes."]}}